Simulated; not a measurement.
{"formula": "Mg4NiAu3", "space_group": "P4/mmm", "property": "optical response and colour of a metal", "method": {"name": "r²SCAN", "program": "dft", "known_error": "In our tests on 21 metals, its reflectance near 633 nm missed the measured one by 4 percentage points in the median, but by 19 to 28 in copper, TiN and AuAl₂, and in an earlier test by 38 in VN."}, "notes": ["The spectrum is that of independent particles, without local fields or spin–orbit coupling. The free electrons' damping isn't calculated, but taken as 0.1 eV. The transitions between bands are smeared by 0.1 eV, and their lifetimes, which would smooth peaks and dips, are left out.", "A reflectance is a flat surface's at normal incidence, and the colour is that of its mirror reflection in daylight. They and ε are means over polarisations. The film is free-standing and has that mean ε, and the sunlight is AM1.5G. The sphere is far smaller than the wavelength, and a value for a range is a mean over photon energy.", "r²SCAN puts the filled d bands of Au too high, so any transitions from them begin too low, in a true metal by some tenths of an eV.", "The lowest plasmon is taken as the first energy at which ε₁ rises through zero with an ε₂ under 2, or under 5 if that zero is sharp. The strongest peak of energy loss can lie far higher. Over 8 eV ε₁ often grazes zero, so the plasmon can be many eV wide, and another zero could have counted. Its energy hasn't been tested against measurement."], "values": {"unscreened_plasma_energy_of_free_electrons_eV": 7.18, "least_unscreened_plasma_energy_over_polarisations_eV": 6.09, "polarisation_of_plasmon_and_onset": "across c", "lowest_plasmon_eV": 8.88, "interband_onset_eV": null, "reflectance_percent": {"450 nm": 79, "550 nm": 79, "633 nm": 78, "650 nm": 78}, "permittivity_at_633_nm": {"ε1": -22, "ε2": 19}, "interband_ε2": {"0.5 eV": 71, "0.75 eV": 53, "1 eV": 38, "1.25 eV": 26, "1.5 eV": 24, "2 eV": 17, "3 eV": 5.2, "5 eV": 2.7}, "plasmonic_quality_−ε1/ε2_at_633_nm": 1.2, "colour_CIELAB": {"L*": 91, "a*": 0, "b*": 0, "C*": 0}, "sunlight_absorbed_by_an_opaque_piece_percent": 19, "daylight_through_a_10_nm_film_percent": 22, "width_of_hyperbolic_range_eV": 0.0, "absorption_of_a_small_sphere_in_water_um2_per_um3": {"400 to 700 nm": 11, "700 to 1350 nm": 2.7}, "mean_interband_ε2_from_800_to_2500_nm": 40}, "structure": {"cell": {"a": 3.219, "c": 12.782}, "sites": [["Mg", "2g", 0, 0, 0.1113], ["Mg", "2g", 0, 0, 0.3694], ["Ni", "1c", 0.5, 0.5, 0], ["Au", "1d", 0.5, 0.5, 0.5], ["Au", "2h", 0.5, 0.5, 0.2367]], "relaxed_in": "r²SCAN", "starting_structure": "a calculated one from the Alexandria database"}, "ground_state": {"method": "r²SCAN", "program": "dft", "energy_above_hull_meV_per_atom": 40, "magnetic_order": "none"}, "notes_on_the_results": {"notes": ["The free electrons' plasma energy is 7.18 eV (7.7 across c and 6.1 along c). The plasmon is given for light polarised across c, where the crystal conducts best. With the transitions between bands, the lowest plasmon lies at 8.88 eV, where that polarisation's ε₁ rises through zero and ε₂, with the free electrons' part, is 1.9.", "Up to 8 eV, the mean ε₂ of the transitions between bands has a local peak of 3.7 at 5.7 eV. For light polarised across c, the ε₂ of the transitions between bands is already over 1 at 0.3 eV, the lowest energy that is looked at, so no onset is given. A clear window, in which it stays under 1 just above the plasmon, is looked for only where the plasmon lies under 5 eV.", "At 633 nm, depending on the polarisation, it reflects 77% across c and 79% along c, a contrast of 2 points.", "Between 0.5 and 5 eV, a small sphere of it in water absorbs with its most prominent peak at 4.20 eV, where its cross-section for each volume is 186 μm² per μm³ and ε is −3.3 + 2.3i. The sphere's plasmon needs ε₁ near −3.5 and a small ε₂.", "From 7.91 eV to 8 eV, the highest that is looked at, ε₁ is negative for one polarisation and positive for another. But to count as hyperbolic it has to be larger in size than ε₂ in both, and no such range is 0.05 eV wide. Within that stretch it comes nearest at 7.96 eV, where ε is −0.11 + 2.2i across c and 0.02 + 2.2i along c."]}, "run_times": {"this_property": ["r²SCAN single point with independent-particle optics (8 atoms, 484 k-points, 242-point k-mesh for the optics, 105 bands, k·p interpolation between the k-points): 84 s on 4 vCPUs (AMD EPYC)."]}}